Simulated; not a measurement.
{"material": "amorphous Ho₀.₇Mg₀.₃O₁.₃₅ on Si₃Ge", "family": "amorphous insulators on silicon, germanium and other cubic channels", "design": {"channel": "Si3Ge", "host": "Ho", "guest": "Mg", "share": 0.3, "nitrogen": 0}, "what": "one cell of amorphous Ho₀.₇Mg₀.₃O₁.₃₅", "formula": "Ho30Mg13O58", "method": "Quenched from the melt with the learned potential PET-MAD, which also gave the vibrations, and relaxed with its cell in r²SCAN (our DFT code). The gap with vibrations is from one snapshot, so its difference from the gap at rest is noisy. A gap is at Γ. It passes over one filled level for every 20 anions, and up to as many empty ones that are spread over fewer than ten atoms. The optical permittivity is from r²SCAN in VASP.", "check_against_measurements": {"summary": "This method failed its check, against internal photoemission from one group on 12 channels and photoemission from seven groups on silicon. Between channels, a change in the insulator's conduction edge over the channel's valence edge was 0.68 eV off (root mean square), where 0.5 was allowed and predicting no change gives 0.70. A change of insulator was 0.69 eV off for electrons, against 0.64, and 0.87 for holes, against 0.92. Without silica, both were about twice as far off as predicting no change. Against internal photoemission, the conduction edges of insulators other than silica lay 0.5 eV too low on silicon, on average, and 0.5 eV too high on germanium. Barriers for holes were 0.7 eV too high on average, and Al₂O₃'s and HfO₂'s on silicon 0.9 to 2.3 eV too high. Nine of the alloy channels weren't compared, SiGe among them. The channel's gap, which the barrier for electrons subtracts, is unchecked, as are the density, the permittivity and the bonds.", "properties": {}}, "known_limit": "Where our DFT code holds a lanthanide's 4f shell in the core, it uses pslibrary's PAW files with an added f projector. That projector was set by agreement with VASP, so a repeat in VASP isn't wholly independent.", "caveats": ["The learned potential treated Ho as Y. DFT has Ho with its 4f shell in the core, so the edges leave out any 4f levels.", "By our own rule, a cell is partly crystallised if its cations' strongest Bragg peak is over half a perfect crystal's. Glassy ones have 0.15 to 0.4 of it, and some lie between.", "The hybrid's gaps of these glasses can miss those of real films by about 2 eV either way. Silica's is 9.9 eV against a measured 8.9 (Afanas'ev and Stesmans, 2000)."], "quench_ps": 14.1, "partly_crystallised": false, "density_g_cm3": 7.214, "optical_permittivity_zz": 3.569, "gap_ev": {"r2scan": 3.971, "hse06": 4.947, "dielectric_dependent_pbe0": 5.951, "dielectric_dependent_pbe0_with_vibrations": 5.669}, "cations": {"Ho": {"anions_around": 6.167, "median_bond_angstrom": 2.263}, "Mg": {"anions_around": 4.385, "median_bond_angstrom": 1.998}}, "largest_force_left_ev_angstrom": 0.022, "structure_from_learned_potential": {"lattice_angstrom": [[11.341, 0.0, 0.0], [0.0, 11.341, 0.0], [0.0, 0.0, 11.341]], "sites_fractional": [["Ho", 0.3643, 0.4402, 0.9696], ["Ho", 0.9151, 0.1292, 0.5632], ["Ho", 0.8901, 0.5867, 0.0117], ["O", 0.5495, 0.4926, 0.929], ["Ho", 0.0351, 0.8761, 0.5085], ["O", 0.2394, 0.7846, 0.0661], ["O", 0.6928, 0.5105, 0.4273], ["Ho", 0.0909, 0.4177, 0.5177], ["O", 0.0199, 0.9344, 0.1887], ["Mg", 0.3879, 0.9171, 0.4884], ["O", 0.1096, 0.0459, 0.391], ["Ho", 0.0679, 0.8384, 0.0195], ["Mg", 0.3157, 0.6599, 0.1602], ["O", 0.0979, 0.2313, 0.15], ["O", 0.6437, 0.2083, 0.0174], ["Ho", 0.1147, 0.6308, 0.7425], ["O", 0.487, 0.7148, 0.1655], ["Ho", 0.9482, 0.0801, 0.8511], ["Ho", 0.4941, 0.1624, 0.4931], ["Ho", 0.9715, 0.1072, 0.2595], ["Mg", 0.2186, 0.1532, 0.4787], ["Mg", 0.663, 0.4082, 0.0334], ["O", 0.3737, 0.2468, 0.0535], ["O", 0.264, 0.0231, 0.1206], ["O", 0.0469, 0.2522, 0.8927], ["O", 0.338, 0.0596, 0.5743], ["O", 0.5915, 0.387, 0.1961], ["Mg", 0.7111, 0.0536, 0.3993], ["Ho", 0.482, 0.1829, 0.8981], ["O", 0.2886, 0.5412, 0.8185], ["Mg", 0.1443, 0.3243, 0.773], ["Ho", 0.0443, 0.6014, 0.2756], ["Ho", 0.2035, 0.9061, 0.2739], ["O", 0.7244, 0.1987, 0.5063], ["Mg", 0.1605, 0.3894, 0.1869], ["O", 0.5316, 0.2451, 0.7193], ["Ho", 0.201, 0.1554, 0.9955], ["Ho", 0.5661, 0.8836, 0.2535], ["O", 0.3041, 0.2948, 0.8427], ["Ho", 0.3965, 0.6912, 0.7401], ["O", 0.5214, 0.9934, 0.0874], ["O", 0.2202, 0.8455, 0.4768], ["Ho", 0.6624, 0.5384, 0.7651], ["O", 0.8492, 0.2004, 0.7318], ["O", 0.3907, 0.9408, 0.3121], ["O", 0.186, 0.4482, 0.3502], ["O", 0.2796, 0.4981, 0.1213], ["Mg", 0.6965, 0.2601, 0.6684], ["Ho", 0.377, 0.9, 0.9981], ["O", 0.0103, 0.4698, 0.1291], ["O", 0.7641, 0.4198, 0.6666], ["O", 0.458, 0.3507, 0.508], ["Mg", 0.8915, 0.3666, 0.7785], ["Mg", 0.6095, 0.8023, 0.5262], ["Ho", 0.601, 0.5641, 0.2628], ["O", 0.8093, 0.9465, 0.8678], ["O", 0.9587, 0.7134, 0.1372], ["Ho", 0.4055, 0.1269, 0.2081], ["Ho", 0.7253, 0.018, 0.0373], ["O", 0.7219, 0.5692, 0.1092], ["O", 0.0379, 0.0114, 0.6631], ["O", 0.9962, 0.7083, 0.8855], ["O", 0.8736, 0.9865, 0.4423], ["O", 0.7546, 0.6606, 0.8808], ["O", 0.9567, 0.745, 0.3833], ["O", 0.9785, 0.2633, 0.4521], ["O", 0.6911, 0.7565, 0.3662], ["Ho", 0.8285, 0.6464, 0.493], ["O", 0.2037, 0.2845, 0.6083], ["Ho", 0.3007, 0.6637, 0.4521], ["Ho", 0.8124, 0.3563, 0.4015], ["O", 0.7106, 0.7115, 0.6394], ["Ho", 0.3737, 0.3812, 0.6778], ["O", 0.3549, 0.0417, 0.8694], ["Ho", 0.9323, 0.2993, 0.0587], ["O", 0.1164, 0.9947, 0.903], ["O", 0.7631, 0.0172, 0.2345], ["O", 0.9692, 0.7286, 0.6298], ["Ho", 0.8446, 0.7848, 0.7723], ["O", 0.5759, 0.9638, 0.4739], ["O", 0.2084, 0.7031, 0.2873], ["Ho", 0.2273, 0.981, 0.7294], ["O", 0.3343, 0.2149, 0.3637], ["O", 0.2338, 0.7942, 0.7484], ["O", 0.482, 0.7744, 0.8866], ["O", 0.8984, 0.1093, 0.0381], ["Mg", 0.5432, 0.4977, 0.507], ["O", 0.0336, 0.4479, 0.7192], ["O", 0.2195, 0.5594, 0.5852], ["Ho", 0.6122, 0.6993, 0.0087], ["O", 0.4383, 0.5488, 0.375], ["O", 0.5719, 0.1403, 0.3123], ["Ho", 0.851, 0.8368, 0.2486], ["O", 0.8229, 0.4107, 0.9352], ["O", 0.8321, 0.2677, 0.2328], ["O", 0.9409, 0.5053, 0.4209], ["Mg", 0.6624, 0.2306, 0.197], ["O", 0.4421, 0.7629, 0.5557], ["O", 0.7091, 0.8318, 0.106], ["Mg", 0.3556, 0.39, 0.3685], ["O", 0.4983, 0.5356, 0.6672]]}, "structure_after_r2scan": {"lattice_angstrom": [[11.193, -0.12, 0.087], [-0.12, 11.294, -0.046], [0.087, -0.046, 11.276]], "sites_fractional": [["Ho", 0.3653, 0.433, 0.9676], ["Ho", 0.9196, 0.1314, 0.561], ["Ho", 0.8886, 0.5895, 0.0111], ["O", 0.5497, 0.4891, 0.9328], ["Ho", 0.032, 0.8792, 0.5097], ["O", 0.2351, 0.7815, 0.0592], ["O", 0.6975, 0.5111, 0.4274], ["Ho", 0.0932, 0.4244, 0.5219], ["O", 0.0193, 0.9348, 0.1877], ["Mg", 0.385, 0.9146, 0.4885], ["O", 0.1061, 0.0468, 0.391], ["Ho", 0.0672, 0.8446, 0.0173], ["Mg", 0.3137, 0.6612, 0.1528], ["O", 0.1012, 0.2334, 0.1483], ["O", 0.6508, 0.2078, 0.0225], ["Ho", 0.1005, 0.6401, 0.7393], ["O", 0.4863, 0.7155, 0.1706], ["Ho", 0.9513, 0.0868, 0.8471], ["Ho", 0.4946, 0.1546, 0.4786], ["Ho", 0.9743, 0.1096, 0.2531], ["Mg", 0.2176, 0.1562, 0.4797], ["Mg", 0.6636, 0.4092, 0.0385], ["O", 0.3794, 0.2459, 0.0551], ["O", 0.2615, 0.0191, 0.1148], ["O", 0.0493, 0.2605, 0.8928], ["O", 0.338, 0.062, 0.5721], ["O", 0.5956, 0.3878, 0.2059], ["Mg", 0.7159, 0.0489, 0.4008], ["Ho", 0.4888, 0.1744, 0.9068], ["O", 0.2723, 0.5167, 0.8138], ["Mg", 0.1533, 0.3556, 0.7846], ["Ho", 0.0426, 0.6048, 0.2754], ["Ho", 0.2002, 0.9059, 0.2742], ["O", 0.7257, 0.199, 0.5011], ["Mg", 0.1615, 0.392, 0.1917], ["O", 0.5372, 0.2424, 0.7321], ["Ho", 0.2024, 0.1576, 0.9913], ["Ho", 0.5666, 0.8881, 0.2515], ["O", 0.3051, 0.281, 0.849], ["Ho", 0.3829, 0.6773, 0.736], ["O", 0.5209, 0.992, 0.0774], ["O", 0.2175, 0.8462, 0.4755], ["Ho", 0.6571, 0.54, 0.7667], ["O", 0.8505, 0.2019, 0.7282], ["O", 0.3888, 0.9417, 0.3097], ["O", 0.1932, 0.4533, 0.3547], ["O", 0.2826, 0.4965, 0.1185], ["Mg", 0.6971, 0.2594, 0.6653], ["Ho", 0.376, 0.8944, 0.9881], ["O", 0.0101, 0.4719, 0.1308], ["O", 0.7604, 0.4223, 0.6683], ["O", 0.4689, 0.3405, 0.5076], ["Mg", 0.889, 0.3691, 0.7785], ["Mg", 0.6059, 0.7998, 0.5266], ["Ho", 0.603, 0.5695, 0.2687], ["O", 0.8078, 0.9532, 0.8664], ["O", 0.9596, 0.7142, 0.1378], ["Ho", 0.4037, 0.1215, 0.2021], ["Ho", 0.7307, 0.0196, 0.0388], ["O", 0.7206, 0.5735, 0.11], ["O", 0.0398, 0.0161, 0.6623], ["O", 0.9876, 0.7179, 0.8856], ["O", 0.8694, 0.9818, 0.4534], ["O", 0.7517, 0.6616, 0.8826], ["O", 0.9556, 0.7475, 0.383], ["O", 0.982, 0.2684, 0.4515], ["O", 0.6884, 0.7545, 0.3643], ["Ho", 0.8279, 0.6478, 0.4947], ["O", 0.2082, 0.2945, 0.6087], ["Ho", 0.2993, 0.6634, 0.4454], ["Ho", 0.8161, 0.3574, 0.401], ["O", 0.7045, 0.7098, 0.6416], ["Ho", 0.3863, 0.3561, 0.682], ["O", 0.3601, 0.0353, 0.8645], ["Ho", 0.9348, 0.3023, 0.0574], ["O", 0.1166, 0.9999, 0.8985], ["O", 0.7715, 0.0141, 0.236], ["O", 0.9628, 0.7334, 0.6315], ["Ho", 0.8372, 0.7893, 0.7743], ["O", 0.5741, 0.9597, 0.4709], ["O", 0.2079, 0.7059, 0.2831], ["Ho", 0.2286, 0.9804, 0.7289], ["O", 0.3377, 0.212, 0.3594], ["O", 0.2316, 0.795, 0.7589], ["O", 0.4745, 0.7555, 0.885], ["O", 0.9063, 0.1092, 0.0378], ["Mg", 0.5467, 0.4934, 0.5108], ["O", 0.0283, 0.4565, 0.7179], ["O", 0.2068, 0.5815, 0.5841], ["Ho", 0.6086, 0.6981, 0.0115], ["O", 0.4425, 0.5465, 0.3832], ["O", 0.573, 0.1257, 0.3022], ["Ho", 0.8503, 0.8347, 0.2477], ["O", 0.8245, 0.4119, 0.9392], ["O", 0.8363, 0.2666, 0.2332], ["O", 0.944, 0.5089, 0.4242], ["Mg", 0.6644, 0.2322, 0.1995], ["O", 0.4359, 0.7597, 0.5589], ["O", 0.7089, 0.8337, 0.1039], ["Mg", 0.3626, 0.3873, 0.3691], ["O", 0.4923, 0.526, 0.6713]]}, "run_times": ["r²SCAN and HSE06 on the channel's crystal in our DFT code (8 atoms): 120 s on 16 vCPUs (Intel Xeon).", "melt, quench and vibrations of the glass with PET-MAD, 6 runs (101 atoms): 1,040 to 2,885 s each on 4 vCPUs (AMD EPYC, Intel Xeon).", "r²SCAN relaxation of the glass in our DFT code, 6 runs (101 atoms): 132 to 506 s each on 16 vCPUs (AMD EPYC, Intel Xeon).", "levels of the glass in our DFT code, once with HSE06 and twice with dielectric-dependent PBE0, 6 runs (101 atoms): 210 to 585 s each on 16 vCPUs (AMD EPYC, Intel Xeon).", "melt and quench of the insulator on the channel with PET-MAD, 10 runs (224 atoms): 573 to 1,198 s each on 16 vCPUs (AMD EPYC, Intel Xeon).", "r²SCAN relaxation of the stack in our DFT code, 10 runs (224 atoms): 198 to 534 s each on 16 vCPUs (AMD EPYC, Intel Xeon)."]}